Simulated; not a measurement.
{"material": "amorphous Si₆₂Al₃₈ oxynitride with 56% N", "family": "silicate glasses and oxynitrides", "design": {"base": "Al", "second": "Si", "second_percent": 62, "third": null, "third_percent": 0, "fourth": null, "fourth_percent": 0, "nitrogen": 56}, "nominal_atomic_percent": {"Al": 15.74, "N": 32.8, "O": 25.77, "Si": 25.68}, "method": "One cell of this glass, which learned potentials quenched from the melt and DFT then relaxed. One cell's values scatter about the glass's. Springs kept the hot anions from pairing. So fast a quench leaves more disorder than a real glass has, and the composition may really crystallise or unmix. VASP then calculated the cells in r²SCAN+rVV10 at one k-point, without spin. A cell counts as relaxed if no force is over 0.15 eV/Å. A learned potential proposes how the ions follow a strain or a field, and directions in which it slides are pinned. That can leave one cell's modulus a fifth too high. The moduli are Voigt's averages, an upper bound. Neighbours are counted within 1.32 times the cation's usual distance to its three nearest anions, and their means are over the cations. The mean bond length averages each kind of bond's median. The formation energy is from the elements' crystals and molecules, whose runs had their own cutoff and k-meshes, with no correction. The electrons' responses are plain r²SCAN's. The spectrum is of independent electrons on a finer mesh, with the empty bands raised by HSE06's shift. Tauc's line is fitted where α is 30,000 to 200,000 per cm, and no gap is given where it ends well below the cells' lowest transitions. The index is at 633 nm, from ε∞ in a finite field, with that spectrum's dispersion.", "check_against_measurements": {"summary": "Against measurements on dense films and bulk glasses of oxides and oxynitrides, this method's mean error, and its root-mean-square error in a change, were: density 1% low and 5% (45 cases); Young's modulus 18% low and 21% (29 cases); index 1% high and 3% (34 cases); dielectric constant κ 3% low and 37% (76 cases); Tauc gap 13% low and 23% (31 cases, and 1 with no value). Over amorphous materials of all sorts, they were 1% high and 2% for 50 bond lengths, and 1% high and 13% for 53 coordination numbers. No formation energy or thermal conductivity was compared.", "properties": {"density": {"bar": "met", "least_change_taken_as_resolved": "12%"}, "Young's modulus": {"bar": "missed, with an error in a change of 21% (23% among films), against a bar of 11% and 64% for predicting no change", "least_change_taken_as_resolved": "26%"}, "refractive index": {"bar": "missed, with an error in a change of 4.1% among films, against a bar of 3.5% and 19% for predicting no change", "least_change_taken_as_resolved": "7%"}, "dielectric constant κ": {"bar": "missed, with an error in a change of 37% (45% among films), against a bar of 15% and 90% for predicting no change", "least_change_taken_as_resolved": "45%"}, "Tauc gap": {"bar": "missed, with an error in a change of 23%, against a bar of 9% and 39% for predicting no change", "least_change_taken_as_resolved": "26%"}, "mean bond length": {"bar": "missed, with an error in a change of 2.7% among films, against a bar of 2% and 22% for predicting no change", "least_change_taken_as_resolved": "4%"}, "mean coordination number": {"bar": "missed, with an error in a change of 13% (15% among films), against a bar of 10% and 69% for predicting no change", "least_change_taken_as_resolved": "17%"}}}, "atoms_in_the_cell": {"Al": 16, "N": 34, "O": 27, "Si": 27}, "density_g_per_cm3": 2.887, "youngs_modulus_gpa": 163.451, "mean_coordination": 4.093, "mean_bond_length_angstrom": 1.753, "formation_energy_ev_per_atom": -1.926, "static_dielectric_constant": 8.31, "refractive_index": 1.834, "tauc_gap_ev": 4.93, "bulk_modulus_gpa": 122.274, "shear_modulus_gpa": 63.988, "electronic_dielectric_constant": 3.288, "hse06_gap_between_levels_at_gamma_ev": 4.315, "failures": [], "structure_from_the_learned_potential": {"cubic_cell_side_angstrom": 10.66, "positions_angstrom": {"Al": [[7.9, 7.284, 5.539], [9.36, 9.958, 1.46], [3.477, 7.25, 3.773], [8.63, 1.589, 3.37], [0.706, 2.495, 10.229], [6.434, 2.967, 1.95], [4.687, 10.075, 8.369], [2.326, 3.624, 7.981], [3.01, 6.482, 7.181], [0.811, 4.793, 1.047], [8.822, 4.134, 1.246], [0.978, 1.7, 2.527], [2.507, 9.216, 5.505], [7.434, 3.404, 9.288], [2.566, 7.508, 10.52], [5.273, 0.187, 5.725]], "N": [[7.988, 9.699, 8.764], [2.816, 5.667, 3.047], [5.573, 10.393, 9.921], [1.839, 1.915, 7.402], [3.459, 7.64, 5.692], [9.61, 8.464, 0.355], [10.588, 7.676, 2.931], [0.647, 9.267, 5.274], [1.199, 6.493, 0.534], [5.619, 9.162, 7.017], [4.854, 6.249, 7.221], [4.998, 6.795, 2.792], [5.13, 3.867, 3.048], [7.116, 3.987, 0.463], [9.792, 5.588, 1.914], [5.835, 1.226, 2.12], [6.929, 0.647, 6.553], [1.207, 1.309, 0.758], [10.625, 9.098, 8.118], [10.407, 1.77, 3.84], [10.449, 3.249, 6.474], [8.544, 8.902, 6.213], [4.449, 5.011, 0.585], [4.504, 1.107, 7.566], [2.148, 3.724, 9.829], [8.165, 2.434, 4.983], [6.436, 3.414, 7.296], [3.479, 10.476, 1.303], [0.575, 10.167, 2.293], [0.52, 5.186, 4.522], [6.05, 9.193, 1.676], [1.748, 9.21, 10.333], [2.743, 9.815, 7.726], [4.285, 7.983, 0.286]], "O": [[8.161, 10.57, 2.939], [8.195, 2.879, 2.331], [6.242, 7.391, 5.162], [5.333, 2.146, 5.153], [4.905, 2.979, 9.562], [10.059, 0.769, 6.49], [10.067, 5.941, 6.928], [2.452, 8.727, 3.63], [6.654, 6.66, 0.659], [1.787, 5.08, 7.009], [8.801, 4.385, 8.75], [3.353, 0.147, 5.526], [7.548, 5.96, 6.982], [3.385, 1.64, 3.331], [3.723, 2.516, 1.038], [8.901, 7.07, 8.943], [7.325, 1.703, 9.244], [5.759, 10.145, 4.202], [8.294, 0.237, 0.45], [2.88, 3.6, 4.73], [2.311, 7.399, 8.591], [1.363, 3.597, 2.424], [3.921, 3.755, 7.395], [6.317, 5.178, 9.102], [8.741, 6.295, 4.447], [10.283, 3.634, 0.374], [10.336, 1.875, 8.978]], "Si": [[7.281, 0.212, 9.852], [6.885, 2.22, 6.024], [10.453, 7.199, 1.214], [4.236, 2.868, 4.104], [4.136, 1.239, 1.91], [1.892, 4.482, 3.736], [10.034, 6.16, 3.544], [10.128, 9.517, 6.476], [6.082, 5.282, 0.058], [2.932, 0.725, 7.069], [9.793, 2.189, 5.317], [0.797, 8.993, 3.537], [6.115, 5.203, 7.478], [0.33, 4.849, 6.182], [3.708, 3.591, 10.533], [8.882, 5.783, 8.017], [0.173, 1.885, 7.494], [9.274, 8.631, 9.285], [1.597, 8.994, 8.681], [1.756, 10.386, 0.897], [6.451, 10.398, 2.781], [4.952, 2.675, 7.969], [4.358, 5.266, 2.374], [7.345, 9.782, 7.137], [5.127, 7.667, 6.265], [4.775, 9.617, 0.536], [5.548, 7.593, 1.447]]}}, "structure_relaxed_by_dft": {"cubic_cell_side_angstrom": 10.646, "positions_angstrom": {"Al": [[7.887, 7.265, 5.54], [9.356, 9.958, 1.457], [3.482, 7.252, 3.762], [8.628, 1.583, 3.365], [0.702, 2.488, 10.217], [6.428, 2.963, 1.956], [4.674, 10.05, 8.35], [2.322, 3.628, 7.97], [3.006, 6.477, 7.163], [0.814, 4.783, 1.029], [8.814, 4.123, 1.243], [0.979, 1.705, 2.521], [2.5, 9.212, 5.507], [7.425, 3.409, 9.277], [2.56, 7.497, 10.502], [5.264, 0.187, 5.715]], "N": [[7.977, 9.691, 8.751], [2.822, 5.667, 3.061], [5.559, 10.381, 9.899], [1.834, 1.912, 7.405], [3.453, 7.635, 5.679], [9.602, 8.463, 0.359], [10.585, 7.654, 2.936], [0.644, 9.257, 5.266], [1.197, 6.485, 0.529], [5.611, 9.153, 7.0], [4.843, 6.242, 7.214], [5.01, 6.786, 2.8], [5.129, 3.86, 3.058], [7.109, 3.977, 0.466], [9.766, 5.583, 1.906], [5.828, 1.224, 2.119], [6.919, 0.648, 6.549], [1.211, 1.305, 0.755], [10.608, 9.091, 8.107], [10.406, 1.773, 3.838], [10.436, 3.245, 6.475], [8.529, 8.889, 6.193], [4.45, 4.996, 0.597], [4.5, 1.098, 7.552], [2.14, 3.727, 9.82], [8.156, 2.438, 4.971], [6.43, 3.409, 7.283], [3.475, 10.459, 1.305], [0.562, 10.151, 2.288], [0.507, 5.167, 4.514], [6.048, 9.182, 1.665], [1.757, 9.206, 10.311], [2.736, 9.798, 7.693], [4.278, 7.967, 0.295]], "O": [[8.161, 10.547, 2.93], [8.188, 2.871, 2.329], [6.232, 7.372, 5.153], [5.326, 2.134, 5.148], [4.891, 2.963, 9.558], [10.043, 0.761, 6.483], [10.055, 5.946, 6.917], [2.451, 8.718, 3.62], [6.653, 6.649, 0.659], [1.785, 5.079, 6.992], [8.796, 4.38, 8.738], [3.349, 0.156, 5.507], [7.531, 5.955, 6.977], [3.375, 1.639, 3.333], [3.709, 2.513, 1.047], [8.885, 7.069, 8.935], [7.295, 1.712, 9.225], [5.76, 10.133, 4.196], [8.287, 0.252, 0.447], [2.869, 3.593, 4.731], [2.311, 7.39, 8.574], [1.368, 3.6, 2.41], [3.919, 3.743, 7.386], [6.306, 5.148, 9.092], [8.72, 6.279, 4.442], [10.267, 3.623, 0.372], [10.311, 1.857, 8.974]], "Si": [[7.265, 0.217, 9.836], [6.882, 2.217, 6.015], [10.44, 7.189, 1.213], [4.228, 2.865, 4.108], [4.128, 1.234, 1.916], [1.888, 4.481, 3.732], [10.013, 6.143, 3.537], [10.11, 9.507, 6.464], [6.077, 5.27, 0.066], [2.929, 0.731, 7.05], [9.784, 2.197, 5.306], [0.796, 8.983, 3.533], [6.095, 5.189, 7.467], [0.325, 4.845, 6.173], [3.699, 3.584, 10.527], [8.87, 5.784, 8.008], [0.168, 1.874, 7.492], [9.265, 8.63, 9.279], [1.595, 8.984, 8.661], [1.756, 10.369, 0.899], [6.446, 10.383, 2.771], [4.954, 2.66, 7.964], [4.361, 5.261, 2.387], [7.338, 9.769, 7.123], [5.121, 7.655, 6.254], [4.766, 9.602, 0.528], [5.547, 7.582, 1.45]]}}, "run_times": ["melt and quench on the learned potential PET-MAD-S 1.6 (with VASP's single points, to correct its pressure), 6 runs (99 to 104 atoms): 4,591 to 7,892 s each on 4 vCPUs (AMD EPYC).", "r²SCAN+rVV10 relaxation in VASP, 6 runs (99 to 104 atoms): 277 to 542 s each on 16 vCPUs (AMD EPYC).", "r²SCAN response to a field in VASP, 4 runs (99 to 104 atoms): 508 to 886 s each on 16 vCPUs (AMD EPYC, Intel Xeon).", "r²SCAN+rVV10 force constants in VASP, 4 runs (99 to 104 atoms): 396 to 541 s each on 16 vCPUs (AMD EPYC, Intel Xeon).", "r²SCAN+rVV10 elastic constants in VASP, 5 runs (99 to 104 atoms): 618 to 875 s each on 16 vCPUs (AMD EPYC, Intel Xeon).", "HSE06 levels in VASP, 4 runs (99 to 104 atoms): 76 to 135 s each on 16 vCPUs (AMD EPYC, Intel Xeon).", "r²SCAN optical spectrum in VASP, 4 runs (99 to 104 atoms): 381 to 486 s each on 16 vCPUs (AMD EPYC).", "r²SCAN+rVV10 elastic constants in VASP, with no result: 495 s on 16 vCPUs (AMD EPYC)."]}